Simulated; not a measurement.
{"formula": "Sr2Pd12Cu5", "space_group": "R-3m", "property": "plasma frequency and Fermi velocity", "method": {"name": "r²SCAN", "program": "The DFT code and BoltzTraP2 26.3.1", "known_error": "In our tests on 28 metals, its plasma frequencies missed the measured ones by 13% in the median and were mostly too high, most of all in the magnets Fe and FeSn, at 1.7 and 2.6 times the measured."}, "notes": ["BoltzTraP2 interpolated the bands from 3984 irreducible k-points. The sums over the Fermi surface are at 300 K, without spin–orbit coupling. The plasma frequency is Drude's, unscreened. All electrons are taken to have one mean free path λ, which isn't calculated. Correlations that make electrons heavier are left out."], "structure": {"cell": {"a": 9.032, "c": 13.156}, "sites": [["Sr", "6c", 0, 0, 0.3455], ["Pd", "18f", 0.2907, 0, 0], ["Pd", "18h", 0.1584, 0.8416, 0.1821], ["Cu", "6c", 0, 0, 0.0933], ["Cu", "9d", 0.5, 0, 0.5]], "relaxed_in": "r²SCAN", "starting_structure": "a calculated one from the Alexandria database"}, "values": {"plasma_frequency_eV": 2.83, "rms_fermi_velocity_1e5_m_per_s": 2.83, "resistivity_times_mean_free_path_1e-16_ohm_m2": 20.7, "lowest_plasma_frequency_eV": 2.75, "highest_plasma_frequency_eV": 2.99, "resistivity_times_mean_free_path_along_best_axis_1e-16_ohm_m2": 18.1, "resistivity_times_mean_free_path_along_worst_axis_1e-16_ohm_m2": 22.4}, "ground_state": {"method": "r²SCAN", "program": "dft", "energy_above_hull_meV_per_atom": 37, "magnetic_order": "none"}, "notes_on_the_results": {"notes": ["The plasma frequency is 2.75 eV in the ab plane and 2.99 along c, with a root mean square of 2.83. On their own k-mesh, these sums have 0.62 states per eV and atom at the Fermi level.", "The resistivity times λ is 22.4 × 10⁻¹⁶ Ω m² in the ab plane and 18.1 along c, with a harmonic mean of 20.7."]}, "run_times": {"this_property": ["r²SCAN single point with band energies, 22 runs (19 atoms, 175 k-points): from 16 s (bands at 98 k-points) to 2.5 min (bands at 442 k-points) on 16 vCPUs, summing to 33 min.", "BoltzTraP2, band interpolation and Boltzmann transport, 5 runs (19 atoms, 12 bands): from 4 s (35 irreducible k-points) to 13 s (1,353 irreducible k-points) on 4 vCPUs (Intel Xeon), summing to 32 s.", "BoltzTraP2, band interpolation and Boltzmann transport (19 atoms, 12 bands, 3,984 irreducible k-points): 63 s on 32 vCPUs (AMD EPYC).", "Together these used 9.4 vCPU-hours."]}}